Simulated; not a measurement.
{"formula": "CdGeO3", "space_group": "R-3", "property": "relaxed structure and formation energy", "method": {"name": "r²SCAN", "program": "dft", "known_error": "On oxides and halides in our tests, it missed measured formation enthalpies by 0.07 eV per atom and volumes by 1% on average. Its competing phases and elements may have used any of our builds. Put on one zero, their energies agreed within 0.13 meV per atom in nine of ten, but about one magnetic run in fifty ended in another state."}, "notes": ["A learned potential took the relaxation's first steps, and DFT finished it. No distortion of lower symmetry was looked for, except any that an order of spins or orbitals brings, so the crystal may be unstable against one.", "The hull is built from a list of measured and predicted phases of these elements, in the same method. Most of those were relaxed by a learned potential and then loosely by DFT, which in a few left the potential's cell as it was.", "The measured crystal that matches it was made under high pressure, and may be only metastable at normal pressure.", "The formation energy is relative to hcp Cd, diamond Ge and O₂ molecules.", "A real form can lie above another if it is made at high pressure or temperature. DFT can also misrank two forms, as r²SCAN puts rutile above anatase, and hcp Co above bcc.", "The gap of an oxide of Zn, Cd, In or tetravalent Sn in r²SCAN is often half the real one."], "structure": {"cell": {"a": 5.111, "c": 15.016}, "sites": [["Cd", "6c", 0, 0, 0.1336], ["Ge", "6c", 0, 0, 0.3405], ["O", "18f", 0.0103, 0.3933, 0.929]], "relaxed_in": "r²SCAN", "before_relaxation": {"source": "a measured one from the Crystallography Open Database", "space_group": "R-3", "cell": {"a": 5.099, "c": 14.932}, "sites": [["Cd", "6c", 0, 0, 0.1331], ["Ge", "6c", 0, 0, 0.3407], ["O", "18f", 0.0095, 0.3922, 0.9284]]}}, "values": {"formation_energy_eV_per_atom": -1.634, "energy_above_hull_meV_per_atom": 12, "cohesive_energy_eV_per_atom": 4.33, "band_gap_eV": 2.31, "gap_is_direct": false, "least_direct_gap_eV": 2.49, "density_g_per_cm3": 6.83, "volume_Å3_per_atom": 11.32, "magnetic_order": "none", "dimensions_of_bonding": 3, "is_polar": false, "nearest_neighbours_Å": {"Ge–O": 1.89, "Cd–O": 2.2}, "neighbours": {"Cd": "6 O (3 at 2.20 and 3 at 2.47 Å) [CdO₆ octahedron, uneven bonds, angles 65 to 103°]", "Ge": "6 O (3 at 1.89 and 3 at 1.94 Å) [GeO₆ octahedron, angles 79 to 99°]", "O": "2 Ge at 1.89 and 1.94 Å (101° apart) and 2 Cd at 2.20 and 2.47 Å"}, "shortest_distances_of_other_pairs_Å": {"Ge–Ge": 2.96, "Cd–Ge": 3.11, "Cd–Cd": 3.11}, "lowest_mixture_of_other_formulas": [{"formula": "Cd2Ge3O8", "space_group": "C2/m", "share_of_atoms": 0.65, "formation_energy_eV_per_atom": -1.687, "structure_is_from": "Alexandria"}, {"formula": "Cd2GeO4", "space_group": "Pnma", "share_of_atoms": 0.35, "formation_energy_eV_per_atom": -1.568, "structure_is_from": "the Materials Project"}], "energy_above_that_mixture_meV_per_atom": 12}, "measured": ["Measured at an unlisted temperature: a = 5.099 Å and c = 14.932 Å (Susaki et al., Zeitschrift für Kristallographie 171, 243, 1985; COD 8104491). That crystal was made under high pressure. The relaxed volume is 1.0% larger. In the measured cell, the relaxed fractional coordinates put every atom within 0.01 Å of its measured place.", "Measured on Cd2Ge2O6 (diopside type, C2/c): density 5.7 g/cm³ (direct density measurement).", "Measured on CdGeO3 (C2/c): volume 13.41 Å³/atom (diffraction)."], "notes_on_the_results": {"notes": ["Through its 6 O, Cd shares a face with 1 Ge, edges with 3 Cd, and corners with 9 Ge. Through its 6 O, Ge shares a face with 1 Cd, edges with 3 Ge, and corners with 9 Cd.", "Another structure of this formula, one from the Materials Project in space group I4_1/a, lies 7 meV per atom below the crystal. That structure has a formation energy of −1.641 eV per atom and 11.9 Å³ per atom, and is listed with 80 atoms in its primitive cell. On its own mesh of k-points, that structure's gap is 2.1 eV in r²SCAN. The Materials Project or the COD lists a sample in that space group.", "The relaxed crystal is itself among the listed phases, one from the Materials Project, and the Materials Project or the COD lists a sample in its space group.", "No moments survive from a start with parallel spins.", "The band gap is indirect, from a point near k = (0.2, 0.42, 0.31) to Γ. The least direct gap lies at Γ. Here k is in the reciprocal axes of the conventional cell."]}, "run_times": {"relaxation_and_ground_state": ["The learned potential PET-MAD, first guess at the structure, which DFT may not use (10 atoms): 18 s on 4 vCPUs (Intel Xeon).", "r²SCAN single point, 2 runs (10 atoms): 10 s (98 k-points, spin-polarised) and 12 s (432 k-points) on 4 vCPUs (AMD EPYC).", "r²SCAN relaxation (10 atoms, 98 k-points, 6 steps): 8 s on 4 vCPUs (AMD EPYC).", "r²SCAN single point with band energies, 3 runs (10 atoms, 98 k-points): from 7 s (bands at 45 k-points) to 10 s (bands at 47 k-points) on 4 vCPUs (AMD EPYC), summing to 27 s.", "Together these used 5.0 vCPU-minutes."]}}